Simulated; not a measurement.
{"formula": "CaCo2GeN", "space_group": "Cmcm", "property": "plasma frequency and Fermi velocity", "method": {"name": "r²SCAN", "program": "The DFT code and BoltzTraP2 26.3.1", "known_error": "In our tests on 28 metals, its plasma frequencies missed the measured ones by 13% in the median and were mostly too high, most of all in the magnets Fe and FeSn, at 1.7 and 2.6 times the measured."}, "notes": ["BoltzTraP2 interpolated the bands from 140 irreducible k-points. The sums over the Fermi surface are at 300 K, without spin–orbit coupling. The plasma frequency is Drude's, unscreened. All electrons are taken to have one mean free path λ, which isn't calculated. Correlations that make electrons heavier are left out.", "These are the figures of the magnetic order that is given, and can change much with that order.", "The remaining notes are on the crystal's structure and ground state.", "r²SCAN can give a metal moments that are too large, or that the real one lacks, and can choose the wrong order."], "structure": {"cell": {"a": 3.701, "b": 10.757, "c": 6.786}, "sites": [["Ca", "4c", 0, 0.4541, 0.25], ["Co", "8f", 0, 0.1582, 0.0548], ["Ge", "4c", 0, 0.7304, 0.25], ["N", "4a", 0, 0, 0]], "relaxed_in": "r²SCAN", "starting_structure": "a calculated one from the Alexandria database"}, "values": {"plasma_frequency_eV": 2.81, "rms_fermi_velocity_1e5_m_per_s": 3.59, "resistivity_times_mean_free_path_1e-16_ohm_m2": 23.4, "lowest_plasma_frequency_eV": 2.41, "highest_plasma_frequency_eV": 2.99, "resistivity_times_mean_free_path_along_best_axis_1e-16_ohm_m2": 20.2, "resistivity_times_mean_free_path_along_worst_axis_1e-16_ohm_m2": 30.8}, "ground_state": {"method": "r²SCAN", "program": "dft", "energy_above_hull_meV_per_atom": 0, "magnetic_order": "antiferromagnetic"}, "notes_on_the_results": {"notes": ["The plasma frequency is 2.99 eV along a, 2.98 along b and 2.41 along c, with a root mean square of 2.81. On their own k-mesh, these sums have 0.32 states per eV and atom at the Fermi level.", "The resistivity times λ is 20.2 × 10⁻¹⁶ Ω m² along a, 21.7 along b and 30.8 along c, with a harmonic mean of 23.4."]}, "run_times": {"this_property": ["r²SCAN single point with band energies, 3 runs (20 atoms, 400 k-points, spin-polarised): from 63 s (bands at 60 k-points) to 2.1 min (bands at 320 k-points) on 16 vCPUs (AMD EPYC), summing to 4.5 min.", "BoltzTraP2, band interpolation and Boltzmann transport, 2 runs (20 atoms, 16 bands): 3 s (60 irreducible k-points) and 4 s (140 irreducible k-points) on 4 vCPUs (AMD EPYC).", "Together these used 73 vCPU-minutes."]}}